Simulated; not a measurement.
{"formula": "Ac4BCl5", "space_group": "Immm", "property": "relaxed structure and formation energy", "method": {"name": "r²SCAN+rVV10", "program": "our DFT code", "known_error": "On compounds with a large volume per atom in our tests, it missed measured formation enthalpies by 0.06 eV per atom and volumes by 1.7% on average."}, "notes": ["A learned potential took the relaxation's first steps, and DFT finished it. No distortion of lower symmetry was looked for, except any that an order of spins or orbitals brings, so the crystal may be unstable against one.", "The values with spin–orbit coupling rest on a further run, with no atom moved. All the others leave it out. In our tests on six compounds, our DFT code and VASP differed by 0.01 eV per atom on average in the coupling's effect on the formation energy.", "The hull is built from a list of measured and predicted phases of these elements, in the same method. Most of those were relaxed by a learned potential and then loosely by DFT, which in a few left the potential's cell as it was.", "The states at the Fermi level are averaged over about 0.1 eV.", "A label such as Ac1 counts that element's sites, in the structure's order.", "The formation energy is relative to fcc Ac, α-rhombohedral B and Cl₂ molecules.", "Our list of phases has no other structure of this formula, so none was compared.", "Actinium has no stable isotope, so this crystal is radioactive."], "caution": "Some of these results are doubtful; see the notes after them.", "structure": {"cell": {"a": 4.324, "b": 8.295, "c": 17.12}, "sites": [["Ac", "4g", 0, 0.2719, 0], ["Ac", "4i", 0, 0, 0.334], ["B", "2c", 0.5, 0.5, 0], ["Cl", "2b", 0, 0.5, 0.5], ["Cl", "8l", 0, 0.2331, 0.1745]], "relaxed_in": "r²SCAN+rVV10", "before_relaxation": {"source": "a guess, made by putting other elements into a known structure and scaling its cell", "space_group": "C2/m", "cell": {"a": 18.866, "b": 4.238, "c": 8.554, "beta": 104.67}, "sites": [["Ac", "4i", 0.1514, 0, 0.0944], ["Ac", "4i", 0.4978, 0, 0.223], ["B", "2a", 0, 0, 0], ["Cl", "2c", 0, 0, 0.5], ["Cl", "4i", 0.3295, 0, 0.1489], ["Cl", "4i", 0.3363, 0, 0.6558]]}}, "values": {"formation_energy_eV_per_atom": -1.923, "energy_above_hull_meV_per_atom": 132, "cohesive_energy_eV_per_atom": 4.74, "band_gap_eV": 0.0, "states_at_fermi_level_per_eV_per_atom": 0.41, "unenhanced_sommerfeld_coefficient_mJ_per_K2_per_mol_of_atoms": 0.97, "density_g_per_cm3": 5.93, "volume_Å3_per_atom": 30.7, "magnetic_order": "none", "formation_energy_with_spin_orbit_eV_per_atom": -1.912, "band_gap_with_spin_orbit_eV": 0.0, "states_at_fermi_level_with_spin_orbit_per_eV_per_atom": 0.41, "dimensions_of_bonding": 3, "is_polar": false, "nearest_neighbours_Å": {"Ac–B": 2.84, "Ac–Cl": 3.0}, "neighbours": {"Ac1": "2 B at 2.87 Å, 4 Cl (2 at 3.00 and 2 at 3.12 Å) and 1 Ac at 3.78 Å [AcB₂Cl₄ octahedron, angles 86 to 98°]", "Ac2": "1 B at 2.84 Å and 6 Cl (4 at 3.10 and 2 at 3.35 Å)", "B": "6 Ac (2 at 2.84 and 4 at 2.87 Å)", "Cl1": "4 Ac at 3.12 Å", "Cl2": "4 Ac (1 at 3.00, 2 at 3.10 and 1 at 3.35 Å)"}, "lowest_mixture_of_other_formulas": [{"formula": "AcCl3", "space_group": "P6_3/m", "share_of_atoms": 0.5, "formation_energy_eV_per_atom": -2.962, "structure_is_from": "the Materials Project"}, {"formula": "Ac4B4Cl5", "space_group": "C2/m", "share_of_atoms": 0.325, "formation_energy_eV_per_atom": -1.759, "structure_is_by_analogy": true}, {"formula": "Ac", "space_group": "P6_3/mmc", "share_of_atoms": 0.175, "formation_energy_eV_per_atom": -0.018, "lies_below_the_elements_reference": true, "structure_is_from": "the Materials Project"}], "energy_above_that_mixture_meV_per_atom": 132}, "notes_on_the_results": {"notes": ["The crystal's relaxation moved far from the starting structure.", "The crystal's relaxation began in space group C2/m with 10 atoms in the primitive cell, and ended within 0.03 Å of the higher symmetry of space group Immm.", "Through its 4 Cl, Ac1 shares an edge with 1 Ac, and corners with 10 Ac (Ac–Cl–Ac 83 to 180°). Through its 6 Cl, Ac2 shares edges with 6 Ac, and corners with 6 Ac (Ac–Cl–Ac 83 to 151°). That count leaves out B.", "No lower state came from starting with parallel spins."]}, "run_times": {"relaxation_and_ground_state": ["The learned potential PET-MAD, first guess at the structure, which DFT may not use (10 atoms): 12 s on 4 vCPUs (Intel Xeon).", "Our DFT code, r²SCAN+rVV10 single point, 2 runs (10 atoms): 48 s (64 k-points, light settings) and 2.0 min (36 k-points, spin-polarised) on 4 vCPUs (Intel Xeon).", "Our DFT code, r²SCAN+rVV10 single point, 2 runs (10 atoms, 64 k-points, spin-polarised, light settings): 14 to 17 s each on 16 vCPUs.", "Our DFT code, r²SCAN+rVV10 relaxation, 3 runs (10 atoms): from 43 s (135 k-points, 7 steps) to 4.9 min (135 k-points, 16 steps) on 16 vCPUs, summing to 6.5 min.", "Our DFT code, r²SCAN+rVV10 single point with band energies (10 atoms, 135 k-points, bands at 123 k-points): 39 s on 16 vCPUs (Intel Xeon).", "Our DFT code, r²SCAN+rVV10 single point with density of states (10 atoms, 80 k-points, 640-point k-mesh for the density of states): 12 s on 16 vCPUs (AMD EPYC).", "Our DFT code, r²SCAN+rVV10+SOC single point with density of states (10 atoms, 80 k-points, 640-point k-mesh for the density of states): 1.9 min on 16 vCPUs (AMD EPYC).", "Together these used 2.8 vCPU-hours."]}}